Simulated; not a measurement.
{"formula": "Tl4TiSe4", "space_group": "P2_1/c", "property": "Bader charges", "method": {"name": "r²SCAN+rVV10, with Bader's analysis of the density", "program": "our DFT code", "known_error": "In our tests on over 100 crystals, our DFT code's and VASP's mean charges of an element differed by 0.01 e in the median, and by about 0.3 e at most, in perchlorates, where our DFT code's match a calculation with all the electrons."}, "notes": ["A Bader charge is not an oxidation state: in a salt it's usually smaller, and in an alloy it also counts how the atoms share the space.", "Our own script averages the atoms' charges, and gives any maximum of the density on a bond between two like atoms of a non-metal or metalloid to those atoms.", "The values leave out spin–orbit coupling.", "The remaining notes are on the crystal's structure and ground state.", "The gap in r²SCAN+rVV10 is typically 20 to 30% too narrow, by our tests.", "With spin–orbit coupling a gap in r²SCAN+rVV10 is usually too narrow, so it needn't be nearer the real one than the gap without."], "caution": "The crystal's structure or ground state is in some doubt; see the notes after the results.", "values": {"mean_charges_e": {"Tl": 0.53, "Ti": 1.65, "Se": -0.94}, "mean_basin_volumes_Å3": {"Tl": 30.6, "Ti": 11.2, "Se": 34.7}}, "structure": {"cell": {"a": 8.515, "b": 8.39, "c": 15.696, "beta": 103.61}, "sites": [["Tl", "4e", 0.0332, -0.0032, 0.1252], ["Tl", "4e", 0.194, 0.6072, 0.13], ["Tl", "4e", 0.3913, 0.2058, 0.861], ["Tl", "4e", 0.4012, 0.1759, 0.1112], ["Ti", "4e", 0.2066, 0.6114, 0.8776], ["Se", "4e", 0.0511, 0.1761, 0.7159], ["Se", "4e", 0.1751, 0.1172, 0.4638], ["Se", "4e", 0.296, 0.6612, 0.4662], ["Se", "4e", 0.3969, 0.5524, 0.7924]], "relaxed_in": "r²SCAN+rVV10", "starting_structure": "a calculated one from the Materials Project"}, "ground_state": {"method": "r²SCAN+rVV10", "program": "our DFT code", "energy_above_hull_meV_per_atom": 0, "magnetic_order": "none"}, "notes_on_the_results": {"notes": ["The remaining notes are on the crystal's structure and ground state.", "The ground state's band edges weren't searched for again with spin–orbit coupling, so its gap with that may be too wide."]}, "run_times": {"this_property": ["Our DFT code, r²SCAN+rVV10 single point with Bader charges (36 atoms, 48 k-points): 62 s on 16 vCPUs (Intel Xeon)."]}}